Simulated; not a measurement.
{"formula": "ZrNBr", "space_group": "R-3m", "property": "point defect", "of": {"defect": "Se on Br's site"}, "method": {"name": "HSE06 supercell at one k-point, with the atoms held where r²SCAN+rVV10 left them after a search in PBEsol, and corrected for its size", "program": "VASP 6.6.1, with our DFT code for the band gap and the permittivities, and pydefect 0.10.1 for the correction", "known_error": "Only two deep acceptors' levels were checked, which were 0.06 and 0.13 eV deeper than measured; it binds localised holes less deeply than our study in r²SCAN, by up to 2 eV in the widest gaps."}, "notes": ["Charges from +3 to −1 were calculated, in a supercell of 48 atoms whose images lie 9.6 Å apart. There, at one mean-value k-point, away from Γ, VASP relaxed 16 defect structures with PBEsol, and then, with r²SCAN+rVV10, the best at each charge that the defect held. A relaxation stops, often at its first step in the second functional, once it is predicted to gain under 4 meV more in the first or 8 meV in the second, and that gain is counted. One that runs out of steps may have up to 50 meV left. The size correction (after Kumagai and Oba) uses a static permittivity of 5.9 to 14.4 by axis.", "Each charge's spin was chosen at a k-point that splits degenerate levels, and in PBEsol unless another came close there, so a higher one may be the true one. Only the nearest neighbours are listed, so longer bonds may be left out.", "The remaining notes are on the crystal's structure and ground state.", "The gap in r²SCAN+rVV10 is typically 20 to 30% too narrow, by our tests."], "caution": "Some of these results are doubtful; see the notes after them.", "values": {"host_band_gap_eV": 2.37, "stable_charges": [0, -1], "further_charges_may_be_stable": true, "transition_levels": [{"charges": "0/-1", "above_valence_band_eV": 0.57, "below_conduction_band_eV": 1.79}]}, "structure": {"cell": {"a": 3.641, "c": 29.342}, "sites": [["Zr", "6c", 0, 0, 0.1224], ["N", "6c", 0, 0, 0.1961], ["Br", "6c", 0, 0, 0.3884]], "relaxed_in": "r²SCAN+rVV10", "starting_structure": "a calculated one from the Materials Project"}, "ground_state": {"method": "r²SCAN+rVV10", "program": "our DFT code", "energy_above_hull_meV_per_atom": 0, "magnetic_order": "none"}, "notes_on_the_results": {"notes": ["VASP then ran HSE06 on five of the defect's structures and on the perfect cell, with the atoms held. Those are the states that were stable in r²SCAN or might become so, and the hybrid hasn't tested any other charge. The valence-band top is the perfect cell's highest level, moved by r²SCAN's step from its k-point to the true top, and the gap of 2.4 eV is HSE06's by our DFT code.", "A carrier is widely spread in the hybrid. In so small a cell its exchange with itself and the size correction then make its level too deep, so that isn't settled.", "A charge of +1 isn't counted, since its last carriers are probably the band's own, which only so small a cell holds near the defect.", "As the Fermi level rises through the gap, the defect's charge seems to go from +1 to 0, then −1. (+1/0) isn't settled, and came out 0.08 eV above the valence-band top and 2.28 eV below the conduction-band bottom. (0/−1) lies 0.57 eV above the valence-band top and 1.79 eV below the conduction-band bottom.", "Counting from the valence-band top, the study from r²SCAN+rVV10's energies, in the same gap, has (0/−1) at 0.69 eV. That study's energy at a charge of 0 isn't plain r²SCAN's, whose self-interaction tends to spread a carrier. The trapped hole's energy is taken from its orbital, as calculated in the same structure without that carrier.", "At a charge of −1, it has 3 Zr at 2.72 Å and 3 N at 3.15 Å, where Br had 3 Zr at 2.89 Å and 3 N at 3.20 Å. At a charge of 0, with one unpaired electron and 65% of the atoms' spin on one Se, it has 3 Zr at 2.84 to 2.99 Å and 3 N at 3.11 to 3.30 Å, where Br had 3 Zr at 2.89 Å and 3 N at 3.20 Å. At a charge of +1, with two unpaired electrons and 38% of the atoms' spin on one Se, it has 3 Zr at 2.87 to 3.04 Å and 3 N at 3.16 to 3.32 Å, where Br had 3 Zr at 2.89 Å and 3 N at 3.20 Å.", "At a charge of +1 a carrier has a wide orbital, which in so small a cell gains up to 0.15 eV too much by exchange with itself, so it may be bound that much less. With self-interaction taken out, the study in r²SCAN traps a hole 0.69 eV from the valence-band top, at a charge of 0. Methods can differ by half an eV or more on such a carrier, even on one structure.", "No starting structure put a second hole into the first one's distortion, so a state with two may lie lower than any here, which would deepen its level or add one."]}, "run_times": {"this_property": ["Our DFT code, r²SCAN single point, 2 runs (6 atoms): 6 s (100 k-points) and 9 s (432 k-points) on 4 vCPUs (AMD EPYC).", "Our DFT code, r²SCAN single point with band energies, 2 runs (6 atoms, 100 k-points): 7 s (bands at 33 k-points) and 8 s (bands at 81 k-points) on 4 vCPUs (AMD EPYC).", "Our DFT code, HSE06 single point with band energies (6 atoms, 100 k-points, bands at 1 k-point): 21 s on 16 vCPUs (AMD EPYC).", "Our DFT code, r²SCAN single point with band energies (6 atoms, 169 k-points, bands at 4 k-points): 6 s on 4 vCPUs (AMD EPYC).", "Our DFT code, r²SCAN DFPT Γ-point phonons, permittivity and Born charges with their ground state (6 atoms, 169 k-points, further k-points of its own for the field's response): 14 s on 16 vCPUs (AMD EPYC).", "pydefect, finite-size charge corrections, 28 runs: 2 to 4 s each on 4 vCPUs (AMD EPYC), summing to 65 s.", "Its runs, timed or not, include those on the perfect crystal, and the semilocal search for the defect's structures."]}}